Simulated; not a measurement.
{"formula": "C12H12AgNO3S", "space_group": "P2_1", "property": "refractive index and optical absorption", "method": {"name": "r²SCAN+rVV10 by independent particles, moved to HSE06's gap, without excitons, local fields, phonons or spin–orbit coupling", "program": "dft", "known_error": "In our tests on 54 crystals with direct gaps over 1.2 eV, it missed the refractive index measured below the gap by 3% on average, while Abbe numbers were about a quarter too high, and absorption near the edge was often only half the measured."}, "notes": ["Local fields would lower the index and the absorption most for light polarised perpendicular to its chains.", "The onsets share the error of HSE06's gap. In our tests on 80 compounds of Cu or Ag, HSE06 missed the measured gap by 0.35 eV on average, and was usually too narrow.", "Coordinates of k are in the reciprocal axes of the conventional cell.", "The remaining notes are on the crystal's structure and ground state.", "r²SCAN+rVV10 puts Cu's and Ag's filled d levels too high, so such a compound's gap is typically 0.6 to 1.1 eV too narrow, and can close."], "structure": {"cell": {"a": 8.856, "b": 5.466, "c": 12.088, "beta": 94.31}, "sites": [["Ag", "2a", 0.1972, -0.0165, 0.0465], ["C", "2a", 0.016, 0.7101, 0.6437], ["C", "2a", 0.0242, 0.9285, 0.7027], ["C", "2a", 0.116, 0.6695, 0.5623], ["C", "2a", 0.1323, 0.1037, 0.6815], ["C", "2a", 0.2259, 0.8419, 0.5401], ["C", "2a", 0.2326, 0.0589, 0.6013], ["C", "2a", 0.2564, 0.4408, 0.9108], ["C", "2a", 0.3333, 0.7991, 0.4518], ["C", "2a", 0.3194, 0.6047, 0.8398], ["C", "2a", 0.4516, 0.1676, 0.895], ["C", "2a", 0.4537, 0.5444, 0.7943], ["C", "2a", 0.479, 0.8206, 0.1776], ["O", "2a", 0.0188, 0.3447, 0.0915], ["O", "2a", 0.0989, 0.7395, 0.1719], ["O", "2a", 0.2413, 0.3646, 0.2217], ["N", "2a", 0.3212, 0.2252, 0.9386], ["H", "2a", 0.0671, 0.0731, 0.3383], ["H", "2a", 0.1078, 0.501, 0.5151], ["H", "2a", 0.1366, 0.2739, 0.7272], ["H", "2a", 0.1496, 0.4797, 0.9454], ["H", "2a", 0.3115, 0.6255, 0.409], ["H", "2a", 0.2614, 0.7751, 0.8201], ["H", "2a", 0.3164, 0.1969, 0.585], ["H", "2a", 0.3237, 0.9453, 0.3898], ["H", "2a", 0.3764, 0.7601, 0.2124], ["H", "2a", 0.4506, 0.7998, 0.4875], ["H", "2a", 0.4936, 0.1698, 0.2606], ["H", "2a", 0.5014, -0.0078, 0.9184], ["S", "2a", 0.0946, 0.4721, 0.1878]], "relaxed_in": "r²SCAN+rVV10", "starting_structure": "a measured one from the Crystallography Open Database"}, "values": {"refractive_index_at_long_wavelengths": 1.77, "electronic_permittivity": 3.12, "refractive_index_at_589_nm": 1.8, "refractive_index_at_589_nm_by_polarisation": {"at 40° from c": 1.65, "along b": 1.83, "at 35° from a": 1.91}, "birefringence_at_long_wavelengths": 0.235, "birefringence_at_589_nm": 0.26, "abbe_number": 29, "onset_of_direct_absorption_at_1_per_μm_eV": 4.29, "onset_above_band_gap_eV": 0.41, "onset_of_direct_absorption_at_10_per_μm_eV": 5.25, "direct_absorption_at_589_nm_per_μm": 0, "efficiency_of_an_ideal_solar_cell_0.5_μm_thick_by_direct_absorption_percent": 0.0}, "ground_state": {"method": "r²SCAN+rVV10", "program": "dft", "energy_above_hull_meV_per_atom": 219, "magnetic_order": "none"}, "notes_on_the_results": {"notes": ["Every transition is moved up by 1.21 eV, which makes the least direct gap 3.90 eV, as in HSE06. The band gap in HSE06 is 3.88 eV, and without phonons nothing is absorbed between the two.", "The transition across r²SCAN+rVV10's least direct gap, at the zone-boundary point k = (0.5, 0, −0.5), is weak: its Kane energy 2|p|²/m is 0.01 eV, as a mean over polarisations. The first transition at that point whose mean Kane energy is 1 eV or more lies 2.18 eV higher.", "Direct absorption that is under 1 per μm, but can still matter in a thick piece, begins at the least direct gap of 3.90 eV.", "Some polarisation reaches 1 per μm at 3.93 eV, and at 4.45 eV all of them do, a spread of 0.52 eV. The first polarisation lies at 7° from a and the last at 13° from c, 66° apart. In between, the strongest absorption falls back to 1.1 per μm, at 4.00 eV.", "Up to 11 eV, the mean ε₂, smoothed by 0.1 eV, has a peak of 5.5 at 6.4 eV.", "The remaining notes are on the crystal's structure and ground state.", "Its volume ends 7% smaller than in the measured structure from which it began. The calculation leaves out thermal and zero-point expansion."]}, "run_times": {"this_property": ["HSE06 single point with band energies (60 atoms, 18 k-points, bands at 6 k-points): 30 s on 32 vCPUs (AMD EPYC).", "r²SCAN+rVV10 single point with independent-particle optics (60 atoms, 36 k-points, 18-point k-mesh for the optics, 251 bands, k·p interpolation between the k-points): 66 s on 16 vCPUs (AMD EPYC).", "r²SCAN+rVV10 single point with independent-particle optics (60 atoms, 36 k-points, 1 k-point for the optics, 84 empty bands): 47 s on 16 vCPUs (AMD EPYC).", "Together these used 46 vCPU-minutes."]}}